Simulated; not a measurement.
{"formula": "Sc4SiTeSe2", "space_group": "P2/m", "property": "optical response and colour of a metal", "method": {"name": "r²SCAN", "program": "dft", "known_error": "In our tests on 21 metals, its reflectance near 633 nm missed the measured one by 4 percentage points in the median, but by 19 to 28 in copper, TiN and AuAl₂, and in an earlier test by 38 in VN."}, "notes": ["The spectrum is that of independent particles, without local fields or spin–orbit coupling. The free electrons' damping isn't calculated, but taken as 0.1 eV. The transitions between bands are smeared by 0.1 eV, and their lifetimes, which would smooth peaks and dips, are left out.", "A reflectance is a flat surface's at normal incidence, and the colour is that of its mirror reflection in daylight. They and ε are means over polarisations. The film is free-standing and has that mean ε, and the sunlight is AM1.5G. The sphere is far smaller than the wavelength, and a value for a range is a mean over photon energy.", "The lowest plasmon is taken as the first energy at which ε₁ rises through zero with an ε₂ under 2, or under 5 if that zero is sharp. The strongest peak of energy loss can lie far higher. Over 8 eV ε₁ often grazes zero, so the plasmon can be many eV wide, and another zero could have counted. Its energy hasn't been tested against measurement."], "values": {"unscreened_plasma_energy_of_free_electrons_eV": 3.69, "least_unscreened_plasma_energy_over_polarisations_eV": 2.84, "polarisation_of_plasmon_and_onset": "in the direction in which the crystal conducts best", "lowest_plasmon_eV": 17.54, "interband_onset_eV": null, "reflectance_percent": {"450 nm": 30, "550 nm": 37, "633 nm": 39, "650 nm": 39}, "permittivity_at_633_nm": {"ε1": 4.2, "ε2": 11}, "interband_ε2": {"0.5 eV": 10, "0.75 eV": 4.4, "1 eV": 6.9, "1.25 eV": 11, "1.5 eV": 10, "2 eV": 11, "3 eV": 7.0, "5 eV": 8.3}, "colour_CIELAB": {"L*": 67, "a*": 1, "b*": 9, "C*": 9}, "sunlight_absorbed_by_an_opaque_piece_percent": 58, "daylight_through_a_10_nm_film_percent": 42, "width_of_hyperbolic_range_eV": 0.22, "absorption_of_a_small_sphere_in_water_um2_per_um3": {"400 to 700 nm": 18, "700 to 1350 nm": 10}, "mean_interband_ε2_from_800_to_2500_nm": 8.2}, "structure": {"cell": {"a": 6.813, "b": 3.919, "c": 6.915, "beta": 109.22}, "sites": [["Sc", "2m", 0.2558, 0, 0.7799], ["Sc", "2n", 0.2412, 0.5, 0.2275], ["Si", "1a", 0, 0, 0], ["Te", "1f", 0, 0.5, 0.5], ["Se", "1e", 0.5, 0.5, 0], ["Se", "1g", 0.5, 0, 0.5]], "relaxed_in": "r²SCAN", "starting_structure": "a calculated one from the Alexandria database"}, "ground_state": {"method": "r²SCAN", "program": "dft", "energy_above_hull_meV_per_atom": 39, "magnetic_order": "none"}, "notes_on_the_results": {"notes": ["The free electrons' plasma energy is 3.69 eV (4.1 at 5° from a, 4.0 along b and 2.8 nearly perpendicular to the ab plane). The plasmon is given for light polarised in the direction in which the crystal conducts best. That polarisation's ε₁ first rises through zero at 1.23 eV, but with an ε₂ of 7.0 that is too damped to count as a plasmon. The lowest zero that is sharp, or has little loss, is the plasmon at 17.54 eV.", "Up to 8 eV, the mean ε₂ of the transitions between bands has local peaks of 11 at 2.0 eV and 8.8 at 4.7 eV. For light polarised in the direction in which the crystal conducts best, the ε₂ of the transitions between bands is already over 1 at 0.3 eV, the lowest energy that is looked at, so no onset is given. A clear window, in which it stays under 1 just above the plasmon, is looked for only where the plasmon lies under 5 eV.", "At 633 nm, depending on the polarisation, the reflectance runs from 36 to 43%, a contrast of 7 points.", "The absorption of a small sphere of it in water has no strong, clear peak between 0.5 and 5 eV, but rises to 48 μm² per μm³ by 5 eV. The sphere's plasmon needs ε₁ near −3.5 and a small ε₂.", "From 0.76 eV to 0.98 eV the crystal is hyperbolic: ε₁ is negative for one polarisation and positive for another, and in both larger in size than ε₂. The loss matters least at 0.83 eV, where ε is −14 + 6.4i along b and 9.1 + 4.2i perpendicular to the ab plane. Its lower end is set by the positive ε₁, and just beyond it ε is 4.0 + 4.4i perpendicular to the ab plane. Its upper end is set by the negative ε₁, and just beyond it ε is −7.0 + 7.1i along a."]}, "run_times": {"this_property": ["r²SCAN single point with independent-particle optics (8 atoms, 336 k-points, 168-point k-mesh for the optics, 119 bands, k·p interpolation between the k-points): 86 s on 4 vCPUs (AMD EPYC)."]}}